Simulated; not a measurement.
{"formula": "Ba6Te3SeS2", "space_group": "C2/m", "property": "point defect", "of": {"defect": "Te on Se's site"}, "method": {"name": "r²SCAN+rVV10 supercell at one k-point, searched from several starting structures in PBEsol, corrected for its size, and set against HSE06's band edges", "program": "VASP 6.6.1, with our DFT code for the band edges and the permittivity, and pydefect 0.10.1 for the correction"}, "notes": ["Charges from +2 to −2 were calculated, in a supercell of 48 atoms whose images lie 12.6 Å apart. There, at one mean-value k-point, away from Γ, VASP relaxed 14 defect structures with PBEsol, and then, with r²SCAN+rVV10, the best at each charge that the defect held. A relaxation stops, often at its first step in the second functional, once it is predicted to gain under 4 meV more in the first or 8 meV in the second, and that gain is counted. One that runs out of steps may have up to 50 meV left. The size correction (after Kumagai and Oba) uses a static permittivity of 12.1 to 12.3 by axis.", "An electron that might trap itself beside it wasn't sought. Only the nearest neighbours are listed, so longer bonds may be left out.", "The remaining notes are on the crystal's structure and ground state.", "The gap in r²SCAN+rVV10 is typically 20 to 30% too narrow, by our tests.", "With spin–orbit coupling a gap in r²SCAN+rVV10 is usually too narrow, so it needn't be nearer the real one than the gap without."], "caution": "Some of these results are doubtful; see the notes after them.", "structure": {"cell": {"a": 8.233, "b": 14.259, "c": 8.277, "beta": 109.37}, "sites": [["Ba", "4i", 0.2376, 0, 0.729], ["Ba", "8j", 0.246, 0.3306, 0.73], ["Te", "2a", 0, 0, 0], ["Te", "4g", 0, 0.3351, 0], ["Se", "2d", 0, 0.5, 0.5], ["S", "4h", 0, 0.167, 0.5]], "relaxed_in": "r²SCAN+rVV10", "starting_structure": "a calculated one from the Alexandria database"}, "values": {"stable_charges": null, "transition_levels": null, "formation_energy_with_fermi_level_at_valence_band_top_eV": null, "formation_energy_with_fermi_level_in_mid_gap_eV": null}, "ground_state": {"method": "r²SCAN+rVV10", "program": "our DFT code", "energy_above_hull_meV_per_atom": 26, "magnetic_order": "none"}, "notes_on_the_results": {"notes": ["The band edges are HSE06's, by our DFT code, 2.3 eV apart. Aligned by the mean electrostatic potential, HSE06's valence-band top lies 0.28 eV below r²SCAN+rVV10's, and its conduction-band bottom 0.24 eV above r²SCAN+rVV10's, whose gap is 1.83 eV with the supercell's settings. These values leave out spin–orbit coupling, which narrows the ground state's gap by 0.23 eV. Unless it is said below, a deep level stays put while those edges move, so its depth changes by that edge's shift.", "The defect's levels aren't settled, since at a charge of +2 the whole cell rearranged. Started from the same rearrangement, the perfect supercell gains nothing that matters in PBEsol, so the rearrangement is the defect's own, and reaches too far for this cell.", "The study goes on without counting those runs of the defect, so none of the numbers below is settled. That leaves no calculated state at a charge of +2, though one there may be stable. It may lie far lower, so any formation energy below may be far too high, and any charge beyond those that were calculated is a guess. The states that are counted give no level in the gap.", "At a charge of 0, it has 6 Ba at 3.41 Å, where Se had 6 Ba at 3.32 Å.", "Formation energy, not settled: −0.02 eV with the Fermi level in mid-gap (−0.02 eV at the valence-band top and −0.02 eV at the conduction-band bottom), under the conditions of growth that favour the defect most, with chemical potentials, counted from the elements at 0 K, of −4.23 eV for Te and −4.79 eV for Se, in equilibrium with solid BaSe from the Materials Project and solid BaTe from the Materials Project. Where the energy is below zero, the defect would form until it had moved the Fermi level. These energies put the crystal 26 meV per atom above its competing phases of other formulas, which is within the functional's error, so it is taken as level with them, which narrows the chemical potentials' range or fixes them.", "At a charge of +2 at least one starting structure didn't settle, or rearranged the whole cell, and is left out.", "These further numbers aren't settled. A state at a charge of +2 isn't counted, since the whole cell rearranged. If it is counted, then by r²SCAN+rVV10's own states, at +2 and 0, the uncounted state at a charge of +2 misses being stable by 2.27 eV."], "on_the_method": {"known_error": "This sort of defect wasn't checked systematically, but donors' levels deeper than 0.1 eV were 0.4 eV from measured ones on average, and anion vacancies' 0.6 eV; formation energies were 0.5 eV off for Schottky and Frenkel pairs, nearly all in halides, and a like calculation of neutral oxygen vacancies was 0.8 eV off."}}, "run_times": {"this_property": ["Our DFT code, r²SCAN single point, 2 runs (12 atoms): 15 s (3×3×3 k-mesh) and 36 s (100 k-points) on 4 vCPUs (AMD EPYC).", "Our DFT code, r²SCAN single point with band energies, 3 runs (12 atoms, 3×3×3 k-mesh): from 11 s (bands at 47 k-points) to 21 s (bands at 75 k-points) on 16 vCPUs (AMD EPYC), summing to 43 s.", "Our DFT code, HSE06 single point with band energies (12 atoms, 3×3×3 k-mesh, bands at 3 k-points): 3.8 min on 16 vCPUs (Intel Xeon).", "Our DFT code, r²SCAN single point with band energies (12 atoms, 36 k-points, bands at 4 k-points): 29 s on 4 vCPUs (Intel Xeon).", "Our DFT code, r²SCAN DFPT Γ-point phonons, permittivity and Born charges with their ground state (12 atoms, 32 k-points, further k-points of its own for the field's response): 98 s on 16 vCPUs (Intel Xeon).", "pydefect, finite-size charge corrections, 15 runs: 2 to 4 s each on 4 vCPUs, summing to 43 s.", "Its runs, timed or not, include those on the perfect crystal, and any on an element, but not those behind its hull of competing phases."]}}